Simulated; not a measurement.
{"what": "The passage of one Ga atom through monolayer 1T-HfS₂ with two S vacancies, one in each face and as close as they can be.", "series": ["Metals through monolayer 1T-HfS₂ with two S vacancies, one in each face and as close as they can be (the metal changes)", "Ga through openings in monolayer 1T-HfS₂ (the opening changes)", "Ga through sheets with two chalcogen vacancies, one in each face and as close as they can be (the sheet changes)"], "method": "Plane-wave PAW DFT in our DFT code, with a smooth cutoff about 360 eV, Gaussian smearing of 0.01 eV, a dipole correction and a search for lower electronic states at each minimum and top. Structures, and every value that names no other method, are from r²SCAN+rVV10 on Γ alone, at its own lattice constant. The values of HSE06+rVV10, rev-vdW-DF2, RPBE are single points at those structures, and not their own minima or saddles. HSE06's rVV10 has our DFT code's own fitted damping. RPBE has no dispersion. Each value under energies includes the change that r²SCAN+rVV10 gave on a Γ-centred 3×3 k-mesh. The periodic cell is neutral, with one guest, and the sheet free-standing, with no substrate, metal film or field. Energies are static, with no zero-point or thermal terms, and with collinear spin and no spin–orbit coupling.", "search": "The learned potential PET-MAD-S 1.6 proposed the structures: it dropped the atom on up to ten spots of each face (or of one, where they're alike) and put it at 16 random places in the sheet, all within 3.4 Å of the defect's middle, and relaxed 8 ways through, of which 3 had their minima relaxed in DFT. The minima and tops given here were then relaxed in r²SCAN+rVV10, with every atom free and the cell fixed, the tops by a climbing elastic band. The atom was also dropped into the widest channel in r²SCAN+rVV10 itself. The path is the lowest over all those hops, which may be joined through copies by symmetry. Hops that looked far lower than the highest weren't climbed. No path was tried on which the atom stays behind in place of one of the sheet's, so a lower route may exist. The landings and the path were chosen on the coarser k-mesh. In choosing the deepest minimum, two more within 0.15 eV of the lowest were also compared on the finer one.", "lab_check": "The barriers are unchecked, as we found no measured one for a metal's passage through a known opening. Against related measurements, mostly on supported sheets or bulk crystals, r²SCAN+rVV10 missed two of our marks. Taking a top under the free atom's energy plus 0.3 eV as passable, it gave 4 of 5 reported outcomes (3 of them inferred with DFT's help), but not the only one that was blocked, Au at bilayer silica. For K on graphene it gave a binding 46% (0.46 eV) stronger, and a height just over 7% lower, than those on graphite, against marks of 25% and 7%. It met our marks on 6 bond lengths in graphene's holes (1.2% off on average; 4 are EXAFS fits of N-doped carbon powders) and on adatoms' sites and magnetism (5 of 6 right, but not Co's site).", "known_errors": "The search can miss a lower path or minimum. A second one, with other random starts and twice the effort, moved 5 of 58 random cases' barriers by over 0.1 eV: one down by 0.4 eV (53%), and four up by 8 to 14%. Another learned potential led DFT to a barrier over 0.1 eV lower in 2 of 27 (by 4 to 5%), and to such a deeper minimum in 1 of 28 (by 7% of its binding). Cells about twice as large moved 10 barriers by 0.05 eV on average (1.5% of their mean, but 45% of the smallest), and their binding energies by up to 7%, though the cases that depend most on the k-mesh weren't among them. In 4 cases VASP, on the same structures, differed by up to 0.02 eV in the barrier (at most 8%) and up to 0.13 eV in the binding energy (29% of that one).", "definitions": "A minimum counts if the guest has pulled none of the sheet's atoms from its place and lies within 4.2 Å of the defect's axis, or else only where no other was found. A landing is the lowest such one that an atom dropped from that side relaxed into, which can lie within the sheet, or at which the proposed paths stopped at over 1.9 Å from the middle on that side, if the way from there has the same top. A barrier is the path's top over that landing, so it leaves out the energy to get away again afterwards. The binding energy is the free atom's and the empty sheet's, less that of the deepest minimum that counts, which needn't lie on the path. A height is over the sheet's middle plane, as that lies about the atom. The solid metal is α-Ga.", "doubts": ["Some of these results are doubtful; see the notes after them."], "empty_sheet": {"cell": "Hf16S30", "unstrained_lattice_constant_A": 3.633, "faces_are_alike": true, "widest_straight_channel_radius_to_the_nuclei_A": 2.2, "cell_moment_muB": {"r²SCAN+rVV10": 2.0, "HSE06+rVV10": 2.0, "rev-vdW-DF2": 2.0, "RPBE": 2.0}, "about_the_moments": "On the finer k-mesh r²SCAN+rVV10 gives the cell 1.78 μB, so these moments, and the splitting of any levels, come partly from the coarser one.", "highest_filled_and_lowest_empty_level_from_the_upper_vacuum_eV": {"r²SCAN+rVV10": [-5.05, -4.95], "HSE06+rVV10": [-5.07, -4.81]}, "about": "This is the lowest form that was found from starts near the plain cut. One whose atoms have hopped to other sites could be lower.", "largest_move_as_the_opening_relaxed_A": 0.38}, "free_atom_moment_muB": {"r²SCAN+rVV10": 1.0, "HSE06+rVV10": 1.0, "rev-vdW-DF2": 1.0, "RPBE": 1.0}, "outcome": "In r²SCAN+rVV10 the cell's moment is 3 μB at the upper landing and 1 at the top, so the barrier assumes that the spin changes freely on the way.", "energies": {"barrier_from_above_eV": {"r²SCAN+rVV10": 0.25, "HSE06+rVV10": 0.15, "rev-vdW-DF2": 0.6, "RPBE": 0.84}, "binding_energy_eV": {"r²SCAN+rVV10": 2.4, "HSE06+rVV10": 2.5, "rev-vdW-DF2": 2.31, "RPBE": 1.84}, "top_over_the_free_atom_eV": {"r²SCAN+rVV10": -2.13, "HSE06+rVV10": -2.26, "rev-vdW-DF2": -1.7, "RPBE": -0.99}, "top_over_the_deepest_minimum_eV": {"r²SCAN+rVV10": 0.27, "HSE06+rVV10": 0.24, "rev-vdW-DF2": 0.61, "RPBE": 0.85}, "deepest_minimum_over_the_solid_metal_eV": {"r²SCAN+rVV10": 0.63}, "top_over_the_solid_metal_eV": {"r²SCAN+rVV10": 0.9}, "deepest_minimum_over_an_adatom_on_the_perfect_sheet_eV": {"r²SCAN+rVV10": -0.19, "HSE06+rVV10": -0.29, "rev-vdW-DF2": 0.0, "RPBE": -0.02}, "top_over_an_adatom_on_the_perfect_sheet_eV": {"r²SCAN+rVV10": 0.08, "HSE06+rVV10": -0.05, "rev-vdW-DF2": 0.6, "RPBE": 0.84}}, "agreement": {"barrier_from_above": "The 4 functionals span 0.69 eV (276% of r²SCAN+rVV10's value), and agree on the sign.", "binding_energy": "The 4 functionals span 0.66 eV (27% of r²SCAN+rVV10's value), and agree on the sign.", "top_over_the_free_atom": "The 4 functionals span 1.27 eV (60% of r²SCAN+rVV10's value), and agree on the sign."}, "landing_from_above": {"height_A": 2.38, "nearest_neighbours_A": {"S": [2.68, 2.68], "Hf": [3.16, 3.16]}, "guest_hirshfeld_moment_muB": 0.15, "guest_bader_charge_e": 0.2, "largest_move_of_a_sheet_atom_A": 0.12, "cell_moment_muB": {"r²SCAN+rVV10": 3.0, "HSE06+rVV10": 3.0, "rev-vdW-DF2": 2.99, "RPBE": 3.0}, "about_the_moments": "On the finer k-mesh r²SCAN+rVV10 gives the cell 1.0 μB, so these moments, and the splitting of any levels, come partly from the coarser one.", "highest_filled_and_lowest_empty_level_from_the_upper_vacuum_eV": {"r²SCAN+rVV10": [-4.95, -4.84], "HSE06+rVV10": [-4.97, -4.69]}}, "deepest_minimum": {"height_A": 2.67, "nearest_neighbours_A": {"S": [2.6], "Hf": [3.29, 3.31]}, "guest_hirshfeld_moment_muB": 0.01, "guest_bader_charge_e": 0.26, "largest_move_of_a_sheet_atom_A": 0.24, "cell_moment_muB": {"r²SCAN+rVV10": 1.0, "HSE06+rVV10": 1.0, "rev-vdW-DF2": 1.0, "RPBE": 1.0}, "about_the_moments": "On the finer k-mesh r²SCAN+rVV10 gives the cell 0.78 μB, so these moments, and the splitting of any levels, come partly from the coarser one.", "highest_filled_and_lowest_empty_level_from_the_upper_vacuum_eV": {"r²SCAN+rVV10": [-4.96, -4.86], "HSE06+rVV10": [-4.98, -4.7]}}, "top_of_the_path": {"height_A": -0.0, "nearest_neighbours_A": {"Hf": [2.53, 2.53, 3.08, 3.09]}, "guest_hirshfeld_moment_muB": 0.01, "guest_bader_charge_e": -0.67, "largest_move_of_a_sheet_atom_A": 0.74, "cell_moment_muB": {"r²SCAN+rVV10": 1.0, "HSE06+rVV10": 1.0, "rev-vdW-DF2": 1.0, "RPBE": 1.0}, "about_the_moments": "On the finer k-mesh r²SCAN+rVV10 gives the cell 0.11 μB, so these moments, and the splitting of any levels, come partly from the coarser one.", "highest_filled_and_lowest_empty_level_from_the_upper_vacuum_eV": {"r²SCAN+rVV10": [-5.24, -5.05], "HSE06+rVV10": [-5.36, -4.92]}, "energy_of_bending_the_sheet_alone_eV": 1.8}, "path": {"about": "From above to below, in r²SCAN+rVV10, without the finer mesh. Energies count from the landing from above, and the images' include the smearing's entropy.", "steps": [{"minimum_eV": 0.0, "height_A": 2.38, "nearest_neighbours_A": {"S": [2.68, 2.68], "Hf": [3.16, 3.16]}}, {"hop": "climbed", "top_eV": 0.57, "images_height_A": [2.38, 1.82, 1.36, 0.94, -0.0, -0.92, -1.3, -1.78, -2.38], "images_eV": [0.02, 0.09, 0.3, 0.35, 0.57, 0.36, 0.3, 0.1, 0.02], "images_cell_moment_muB": [1.0, 1.0, 1.0, 1.0, 1.0, 1.0, 1.0, 1.0, 1.0]}, {"minimum_eV": 0.0, "height_A": -2.38, "nearest_neighbours_A": {"S": [2.68, 2.68], "Hf": [3.16, 3.16]}}], "crosses_this_far_from_the_axis_A": 0.0, "higher_paths_tops_eV": [0.71]}, "structures": {"about": "Cartesian positions in Å, from r²SCAN+rVV10, of the guest and of 24 of the sheet's atoms about its way.", "cell": [[14.533, 0.0, 0.0], [-7.267, 12.586, 0.0], [0.0, 0.0, 17.0]], "empty": ["Hf -1.06 1.83 0.00", "Hf -2.77 4.80 0.00", "S -0.89 3.70 1.48", "S -2.76 2.62 -1.48", "Hf 2.77 -4.80 0.00", "Hf 1.06 -1.83 0.00", "S 2.75 -2.62 1.48", "S 0.89 -3.70 -1.48", "Hf 2.98 1.72 -0.24", "S 4.49 0.56 1.36", "S 2.60 -0.50 -1.38", "Hf 0.92 4.74 -0.04", "S 2.73 3.61 1.36", "S 0.87 2.50 -1.38", "Hf 4.57 -1.57 -0.05", "S 4.68 2.70 -1.57", "S -4.68 -2.70 1.57", "Hf -4.57 1.57 0.05", "S -2.60 0.50 1.38", "S -4.49 -0.56 -1.36", "Hf -0.92 -4.74 0.05", "Hf -2.97 -1.72 0.24", "S -0.87 -2.50 1.38", "S -2.73 -3.61 -1.36"], "landing_from_above": ["Ga -0.18 -0.11 2.38", "Hf -0.99 1.75 -0.06", "Hf -2.76 4.77 -0.01", "S -0.88 3.64 1.42", "S -2.76 2.59 -1.46", "Hf 2.75 -4.77 -0.01", "Hf 1.02 -1.73 -0.05", "S 2.72 -2.58 1.42", "S 0.86 -3.69 -1.46", "Hf 2.93 1.69 -0.23", "S 4.46 0.54 1.37", "S 2.63 -0.50 -1.45", "Hf 0.92 4.75 -0.08", "S 2.70 3.59 1.37", "S 0.88 2.53 -1.45", "Hf 4.57 -1.57 -0.08", "S 4.66 2.69 -1.53", "S -4.65 -2.68 1.56", "Hf -4.58 1.58 0.06", "S -2.63 0.53 1.47", "S -4.45 -0.55 -1.35", "Hf -0.92 -4.76 0.06", "Hf -2.92 -1.69 0.25", "S -0.85 -2.54 1.47", "S -2.70 -3.58 -1.35"], "deepest_minimum": ["Ga 1.19 1.79 2.53", "Hf -0.89 1.72 -0.05", "Hf -2.74 4.75 -0.01", "S -0.82 3.65 1.45", "S -2.71 2.61 -1.42", "Hf 2.76 -4.78 0.04", "Hf 1.03 -1.70 0.03", "S 2.74 -2.56 1.49", "S 0.88 -3.65 -1.38", "Hf 2.79 1.63 -0.35", "S 4.41 0.57 1.32", "S 2.64 -0.57 -1.50", "Hf 0.92 4.75 -0.12", "S 2.68 3.57 1.35", "S 0.86 2.62 -1.59", "Hf 4.57 -1.57 -0.05", "S 4.64 2.70 -1.53", "S -4.66 -2.69 1.58", "Hf -4.54 1.58 0.05", "S -2.55 0.51 1.37", "S -4.47 -0.55 -1.34", "Hf -0.92 -4.75 0.09", "Hf -2.94 -1.71 0.26", "S -0.86 -2.50 1.43", "S -2.70 -3.61 -1.34"], "top_of_the_path": ["Ga 0.00 0.00 0.00", "Hf -1.05 2.22 -0.62", "Hf -2.78 4.87 -0.14", "S -0.89 3.77 1.21", "S -3.05 2.83 -1.83", "Hf 2.78 -4.88 0.15", "Hf 1.05 -2.22 0.63", "S 3.05 -2.83 1.83", "S 0.89 -3.77 -1.21", "Hf 2.63 1.60 -0.18", "S 4.41 0.62 1.42", "S 2.41 -0.74 -1.05", "Hf 0.95 4.88 -0.13", "S 2.57 3.61 1.35", "S 1.02 2.84 -1.75", "Hf 4.50 -1.59 0.17", "S 4.50 2.58 -1.46", "S -4.50 -2.58 1.46", "Hf -4.50 1.59 -0.17", "S -2.41 0.74 1.05", "S -4.41 -0.61 -1.42", "Hf -0.95 -4.88 0.13", "Hf -2.63 -1.60 0.18", "S -1.03 -2.84 1.75", "S -2.57 -3.61 -1.35"]}, "notes_on_the_results": {"doubts": ["The finer k-mesh moved r²SCAN+rVV10's barrier from 0.58 to 0.25 eV, so it probably depends on the cell's size too. On that mesh the guest leaves a band partly filled, which at this coverage costs an energy that a lone atom wouldn't pay."]}, "run_times": ["relaxation with r²SCAN+rVV10 in our DFT code (3 atoms): 8 s on 8 vCPUs (AMD EPYC).", "starting structures, relaxed by the learned potential PET-MAD-S 1.6 (46 atoms): 45 s on 4 vCPUs (AMD EPYC).", "r²SCAN+rVV10 relaxations in our DFT code, with searches for lower electronic states, 22 runs (46 to 47 atoms): 155 to 1,312 s each on 16 vCPUs (AMD EPYC, Intel Xeon, Intel Xeon 6975P-C).", "a search for resting places and paths, by the learned potential PET-MAD-S 1.6 (47 atoms): 220 s on 8 vCPUs (AMD EPYC).", "r²SCAN+rVV10 climbing elastic band in our DFT code, with a search for lower electronic states at its top, 3 runs (47 atoms): 992 to 1,233 s each on 16 vCPUs (AMD EPYC).", "single points in our DFT code, with searches for lower electronic states, by r²SCAN+rVV10, rev-vdW-DF2, RPBE, 6 runs (1 to 47 atoms): 283 to 1,384 s each on 16 vCPUs (AMD EPYC, AMD EPYC 9755, Intel Xeon).", "HSE06+rVV10 single point in our DFT code, started from r²SCAN+rVV10's, with searches for lower electronic states, 3 runs (47 atoms): 46 to 51 s each on one H100.", "single points in our DFT code, with searches for lower electronic states, by r²SCAN+rVV10 (46 atoms): 145 s on 16 vCPUs (AMD EPYC).", "HSE06+rVV10 single point in our DFT code, started from r²SCAN+rVV10's, with searches for lower electronic states, 2 runs (1 to 46 atoms): 25 to 38 s each on one H200.", "r²SCAN+rVV10 relaxation of the solid metal in our DFT code (4 atoms): 23 s on 8 vCPUs (AMD EPYC)."]}